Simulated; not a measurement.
{"fragment": "SiClCH3", "formula": "SiCH3Cl", "face": "C49-TiSi₂(021)", "about": "Part of a network of reactions for the thermal atomic layer deposition of TiSi2 on itself. The slab was cut from the crystal at rev-vdW-DF2's lattice (a = 3.537, b = 13.585, c = 3.572 Å), and is 8.6 Å thick, with its lowest 56% of atoms held and Si outermost. In rev-vdW-DF2 it had the lowest surface energy, by only 0.1%, of 34 endings of 9 low-index faces that aren't polar, each in its smallest cell, at chemical potentials midway between those of the film's equilibria with its two neighbouring solids. In rev-vdW-DF2's tests of this slab with Cl, CO and an adatom, a finer k-mesh than the energies' moved an energy of adsorption by up to 0.010 eV (0.7%), a wider cell (where the site was the same) by 0.01 eV (0.8%), and more held layers by 0.04 eV (3.3%), where the percentages are of those energies' mean size. By rev-vdW-DF2's static energies this ending would take up more Si even at the film's Si-poor limit, so a lone fragment here binds to a face that would probably be partly covered. The solid TiSi2 of a cycle's reactions is the usual form, against which this one's static energy is -0.015 eV an atom in rev-vdW-DF2. The film is taken to be this form of the crystal, though it may grow in another, or be amorphous.", "method": "Plane-wave PAW DFT. rev-vdW-DF2 made the structures and vibrations, from starts that learned potentials proposed, and r²SCAN+rVV10, optB88-vdW and RPBE are single points on those structures. optB88-vdW is close kin to rev-vdW-DF2, so their agreement shows little, and RPBE has no dispersion, so it binds large fragments too weakly. A star marks what is adsorbed. Each fragment is alone in its cell on a clean face, where a film that grows is crowded and rough. Energies are electronic, with no zero-point energy unless they say so. The slab is Ti30Si60, with its lowest 50 atoms held, in a cell of 1.36 nm² by 25 Å, with a dipole correction. Its k-mesh is 2×2 shifted for structures and 3×3 for energies, which are extrapolated from a Gaussian smearing of 0.2 eV. Each energy had a search for lower electronic states. rev-vdW-DF2's also tested for a magnet, and the other methods have spin only where it found one. Free molecules and solids were relaxed in rev-vdW-DF2 too, in cells and meshes of their own, and each method has one cutoff for them and the slab. Atoms count as bonded within 1.22 times the sum of their covalent radii plus 0.1 Å, and hollows of different stacking aren't told apart. Wavenumbers are with the slab held still, so by the reduced mass the stretch of a bond to one of its atoms is too low, by up to about half where that atom is much the lighter.", "search": "The learned potential PET-MAD relaxed 112 starts, which were made by docking it at random sites. It then tried 64 changes to the lowest. Another learned potential relaxed 144 more starts. DFT relaxed 5 of the proposed structures.", "known_errors": ["Against 9 binding energies of H, O and small molecules on Ru, Rh and Ir, derived from measurements, the mean absolute error was 0.33 eV (29% of the mean size) in rev-vdW-DF2, 0.49 (43%) in r²SCAN+rVV10, 0.33 (29%) in optB88-vdW and 0.29 (25%) in RPBE. In rev-vdW-DF2, all of them were too strong. RPBE's error is mostly that of NH₃ and two alkanes, which it binds too weakly or not at all. In rev-vdW-DF2, 7 differences between them of over 0.2 eV (0.61 on average) were 25% off, and 100% had the right sign. So rev-vdW-DF2 missed our pass mark (0.2 eV and 25%, with differences under 50% off and 85% right in sign). Trends between faces are barely tested. No measured case had a halogen, a precursor or a large ligand, or was on Mo or a compound.", "A random 75 early fragments were searched again, about three times as hard and from another seed. In rev-vdW-DF2 that found a state over 0.1 eV lower (3% of a mean formation energy) in 6 of them, by at most 0.8 eV. The larger ones among them had had about 50 to 65 starts on PET-MAD, where later ones have 112."], "first_starts_that_became_something_else_on_PET-MAD": {"SiCH3* + Cl*": 20}, "formation_energy_eV": {"reaction": "CH4(g) + SiH4(g) + HCl(g) → SiClCH3* + 3 H2(g)", "rev-vdW-DF2": -1.35, "r²SCAN+rVV10": -1.44, "optB88-vdW": -1.33, "RPBE": -0.57, "range": "0.87 eV, 74% of their mean size (0.11 eV without RPBE)", "signs": "agree"}, "in_rev-vdW-DF2": {"bonded": "Si to 2 Si", "bonds_to_the_slab_Å": {"Si5–Si(s)": [2.41, 2.41]}, "own_bonds_Å": {"C1–H2": 1.1, "C1–H3": 1.1, "C1–H4": 1.1, "C1–Si5": 1.88, "Si5–Cl6": 2.12}, "bader_charge_e": 0.0, "bader_charges_e": {"C1": -0.71, "H2": 0.03, "H3": 0.02, "H4": 0.03, "Si5": 1.37, "Cl6": -0.75}, "work_function_eV": {"clean": 4.95, "with_it": 4.78}, "largest_move_of_a_slab_atom_Å": 0.1, "wavenumbers_cm-1": "61 63 98 113 144 171 256 263 447 674 746 776 1214 1388 1394 2941 3022 3040", "poses_and_their_eV_above_it_on_the_structures_mesh": [["Si to 2 Si", 0.0], ["Si to 2 Si", 0.08], ["Si to 1 Si and 1 Ti", 0.2], ["Si to 1 Si and 1 Ti; Cl to 1 Ti", 0.27]], "structure_Å": "C1 0.00 0.00 2.68; H2 -0.75 0.48 3.32; H3 0.64 0.77 2.23; H4 0.62 -0.67 3.29; Si5 -0.88 -1.01 1.36; Cl6 -2.03 -2.33 2.54; Si(s) 0.36 -2.20 -0.32; Si(s) -2.24 0.05 -0.32"}, "run_times": ["a search for a fragment's poses with the learned potential PET-MAD (96 atoms): 471 s on 16 vCPUs (AMD EPYC).", "relaxations with a learned potential, and not DFT (96 atoms): 25 s on one shared H100.", "rev-vdW-DF2 relaxation of a slab, 6 runs (90 to 96 atoms): 52 to 441 s each on 16 vCPUs (Intel Xeon).", "rev-vdW-DF2 single point on a slab, with a search for lower electronic states, 3 runs (90 to 96 atoms): 31 to 691 s each on 16 vCPUs (AMD EPYC, Intel Xeon).", "r²SCAN+rVV10 single point on a slab, with a search for lower electronic states, 2 runs (90 to 96 atoms): 119 to 379 s each on 16 vCPUs (AMD EPYC, Intel Xeon).", "optB88-vdW single point on a slab, with a search for lower electronic states, 2 runs (90 to 96 atoms): 33 to 52 s each on 16 vCPUs (AMD EPYC).", "RPBE single point on a slab, with a search for lower electronic states, 2 runs (90 to 96 atoms): 35 to 44 s each on 16 vCPUs (AMD EPYC).", "rev-vdW-DF2 force constants of an adsorbate by finite differences in the DFT code (96 atoms): 1,049 s on 16 vCPUs (Intel Xeon)."]}